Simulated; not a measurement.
{"formula": "KLiBaF4", "space_group": "Cmcm", "property": "band gap", "method": {"name": "HSE06, without phonons or spin–orbit coupling, but for the values that name the coupling", "program": "dft"}, "notes": ["Coordinates of k are in the reciprocal axes of the conventional cell."], "structure": {"cell": {"a": 5.518, "b": 13.799, "c": 5.479}, "sites": [["K", "4c", 0, 0.1094, 0.25], ["Li", "4c", 0, 0.7625, 0.25], ["Ba", "4c", 0, 0.3816, 0.25], ["F", "4c", 0, 0.5727, 0.25], ["F", "4c", 0, 0.9112, 0.25], ["F", "8d", 0.25, 0.25, 0]], "relaxed_in": "r²SCAN", "starting_structure": "a calculated one from the Alexandria database"}, "values": {"band_gap_eV": 8.87, "gap_type": "direct", "valence_top_at": "Γ", "conduction_bottom_at": "Γ", "least_direct_gap_eV": 8.87, "band_gap_with_spin_orbit_eV": 8.87}, "ground_state": {"method": "r²SCAN", "program": "dft", "energy_above_hull_meV_per_atom": 16, "band_gap_eV": 7.56, "magnetic_order": "none"}, "notes_on_the_results": {"notes": ["The valence bands are as high at the zone-boundary point k = (0, 1, 0), to within 0.01 eV.", "Spin–orbit coupling doesn't change the gap in r²SCAN on this structure, and so is taken not to change HSE06's."], "on_the_method": {"known_error": "In our tests on 19 halides to which it gave over 6 eV, HSE06 was 2 eV narrower than the measured gap on average."}}, "run_times": {"this_property": ["HSE06 single point with band energies (14 atoms, 36 k-points, bands at 3 k-points): 21 s on 16 vCPUs (Intel Xeon).", "r²SCAN+SOC single point with band energies (14 atoms, 48 k-points, with a search for the band edges over many further k-points): 17 s on 16 vCPUs (Intel Xeon).", "Together these used 10 vCPU-minutes.", "Of these, the runs added for a study of the band edges with spin–orbit coupling (methods run: r²SCAN+SOC) used 4.5 vCPU-minutes.", "A calculation may also rest on runs that weren't added for it."]}}